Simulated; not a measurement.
{"formula": "ZrZn2", "space_group": "Fd-3m", "property": "sound speeds, the Debye temperature, and rough estimates of the thermal conductivity", "method": {"name": "Christoffel's equation for sound, starting from the crystal as relaxed in MS2", "program": "VASP 6.6.1", "run_in": "MS2", "by_quantity": ["Debye temperature, longitudinal speed of sound, transverse speed of sound: MS2, from the elastic constants"], "in_general": "The elastic constants, from strained cells in the ground state's own method, give the speeds and the Debye temperature. Cahill's model gives the conductivity of a glass, and Slack's formula a rough one for the crystal, with no scattering calculated and the anharmonicity guessed from Poisson's ratio. In our test on 51 measured crystals, with r²SCAN's elastic constants, Slack's was typically off by a factor of 2.6, either way. The ground state's own program gives the stresses. Our own scripts fit the elastic constants to them, and apply the published formulas.", "caveats": ["In our tests on magnetic metals, MS2's runs in VASP on one structure settled in states up to 0.17 eV per atom apart."]}, "structure": {"origin_choice": 2, "cell": {"a": 7.294}, "sites": [["Zr", "8a", 0.125, 0.125, 0.125], ["Zn", "16d", 0.5, 0.5, 0.5]], "relaxed_in": "MS2", "starting_structure": "a measured one from the Crystallography Open Database"}, "values": {"longitudinal_sound_speed_of_a_polycrystal_in_km/s": 5.31, "shear_sound_speed_of_a_polycrystal_in_km/s": 3.09, "Debye_mean_of_the_sound_speeds_in_km/s": 3.43, "highest_sound_speed_in_any_direction_in_km/s": 5.35, "lowest_sound_speed_in_any_direction_in_km/s": 3.02, "acoustic_impedance_of_a_polycrystal_in_MRayl": 40.3, "Debye_temperature_from_the_elastic_constants_in_K": 404, "least_lattice_thermal_conductivity_at_300_K_by_Cahill's_model_in_W/(m_K)": 0.9, "lattice_thermal_conductivity_at_300_K_by_Slack's_formula_in_W/(m_K)": null}, "notes_on_the_results": {"notes": ["Sound, from the elastic constants by VASP's MS2: in a polycrystal 5.31 km/s lengthwise and 3.09 in shear, from a bulk modulus of 117 GPa, a shear modulus of 72.7 GPa and a density of 7.60 g/cm³. Its acoustic impedance is 40.3 MRayl.", "The three waves' speeds in km/s are 5.25, 3.15 and 3.15 along a. Over all directions they range from 3.02 to 5.35.", "Debye temperature: 404 K, from a mean speed of 3.43 km/s, which is over the single crystal's directions and weights the slowest waves most.", "Cahill's model gives 0.90 W/(m K) at 300 K for the conductivity that its lattice would have as a glass, which is roughly the least that it could have.", "In MS2 it is a metal, whose electrons carry and scatter heat, so Slack's estimate is left out."]}, "run_times": {"this_calculation": ["The learned potential PET-OMat, finite-difference Hessian to precondition DFT's relaxation, 3 runs (6 atoms): 1 to 13 s each on 4 vCPUs (AMD EPYC), summing to 26 s.", "VASP, MS2 relaxation in a fixed cell for the elastic constants, 2 runs (6 atoms, 13×13×13 k-mesh, spin-polarised): 18 min (2 steps) and 24 min (4 steps) on 32 vCPUs (AMD EPYC).", "VASP, MS2 relaxation in a fixed cell for the elastic constants (6 atoms, 13×13×13 k-mesh, spin-polarised, 1 step): 5.8 min on 16 vCPUs (Intel Xeon).", "Together these used 24 vCPU-hours."]}}